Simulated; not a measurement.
{"formula": "Cd(SO2)2(AsF6)2", "space_group": "Fdd2", "property": "band gap", "method": {"name": "HSE06, without phonons or spin–orbit coupling, but for the values that name the coupling", "program": "dft", "known_error": "In our tests on crystals other than halides to which it gave 4 to 6 eV, HSE06 missed 14 measured band gaps by 0.4 eV on average, nearly always too narrow, and 28 edges of absorption by as much, either way."}, "caution": "The crystal's structure or ground state is in some doubt; see the notes after the results.", "values": {"band_gap_eV": 5.08, "gap_type": "direct", "valence_top_at": "Γ", "conduction_bottom_at": "Γ", "least_direct_gap_eV": 5.08, "band_gap_with_spin_orbit_eV": 5.08}, "structure": {"cell": {"a": 15.277, "b": 17.871, "c": 8.398}, "sites": [["Cd", "8a", 0, 0, 0.0424], ["As", "16b", 0.0793, 0.196, 0.9314], ["S", "16b", 0.0752, 0.1221, 0.4273], ["O", "16b", 0.0586, 0.0755, 0.2911], ["O", "16b", 0.1124, 0.4325, 0.656], ["F", "16b", 0.0031, 0.1985, 0.0827], ["F", "16b", -0.0011, 0.1847, 0.7917], ["F", "16b", 0.0908, 0.4414, 0.0372], ["F", "16b", 0.0867, 0.4547, 0.3251], ["F", "16b", 0.084, 0.097, 0.955], ["F", "16b", 0.0749, 0.293, 0.9123]], "relaxed_in": "r²SCAN", "starting_structure": "a calculated one from the Materials Project"}, "ground_state": {"method": "r²SCAN", "program": "dft", "energy_above_hull_meV_per_atom": 26, "band_gap_eV": 3.73, "magnetic_order": "none"}, "notes_on_the_results": {"notes": ["Spin–orbit coupling doesn't change the gap in r²SCAN on this structure, and so is taken not to change HSE06's.", "The remaining notes are on the crystal's structure and ground state.", "The crystal's relaxation moved far from the starting structure."]}, "run_times": {"this_property": ["HSE06 single point with band energies (42 atoms, 3×3×3 k-mesh, bands at 4 k-points): 59 s on 32 vCPUs (AMD EPYC).", "r²SCAN+SOC single point with band energies (42 atoms, 3×3×3 k-mesh, with a search for the band edges over many further k-points): 2.9 min on 16 vCPUs (AMD EPYC).", "Together these used 77 vCPU-minutes.", "Of these, the runs added for a study of the band edges with spin–orbit coupling (methods run: r²SCAN+SOC) used 46 vCPU-minutes.", "A calculation may also rest on runs that weren't added for it."]}}